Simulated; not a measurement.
{"formula": "Cr2AlC", "space_group": "P6_3/mmc", "property": "sound speeds, the Debye temperature, and rough estimates of the thermal conductivity", "method": {"name": "Christoffel's equation for sound, starting from the crystal as relaxed in vdW-DF-cx", "program": "VASP 6.6.1", "run_in": "vdW-DF-cx", "by_quantity": ["Debye temperature, longitudinal speed of sound, transverse speed of sound: vdW-DF-cx, from the elastic constants"], "in_general": "The elastic constants, from strained cells in the ground state's own method, give the speeds and the Debye temperature. Cahill's model gives the conductivity of a glass, and Slack's formula a rough one for the crystal, with no scattering calculated and the anharmonicity guessed from Poisson's ratio. In our test on 51 measured crystals, with r²SCAN's elastic constants, Slack's was typically off by a factor of 2.6, either way. The ground state's own program gives the stresses. Our own scripts fit the elastic constants to them, and apply the published formulas."}, "structure": {"cell": {"a": 2.823, "c": 12.632}, "sites": [["Cr", "4f", "1/3", "2/3", 0.5848], ["Al", "2c", "1/3", "2/3", 0.25], ["C", "2a", 0, 0, 0]], "relaxed_in": "vdW-DF-cx", "starting_structure": "a calculated one from the Materials Project"}, "values": {"longitudinal_sound_speed_of_a_polycrystal_in_km/s": 8.26, "shear_sound_speed_of_a_polycrystal_in_km/s": 5.05, "Debye_mean_of_the_sound_speeds_in_km/s": 5.58, "highest_sound_speed_in_any_direction_in_km/s": 8.32, "lowest_sound_speed_in_any_direction_in_km/s": 4.87, "acoustic_impedance_of_a_polycrystal_in_MRayl": 45.0, "Debye_temperature_from_the_elastic_constants_in_K": 749, "least_lattice_thermal_conductivity_at_300_K_by_Cahill's_model_in_W/(m_K)": 1.51, "lattice_thermal_conductivity_at_300_K_by_Slack's_formula_in_W/(m_K)": null}, "notes_on_the_results": {"notes": ["Sound, from the elastic constants by VASP's vdW-DF-cx: in a polycrystal 8.26 km/s lengthwise and 5.05 in shear, from a bulk modulus of 186 GPa, a shear modulus of 139 GPa and a density of 5.45 g/cm³. Its acoustic impedance is 45.0 MRayl.", "The three waves' speeds in km/s are 8.20, 5.18 and 5.08 along a; 8.19, 5.08 and 5.08 along c. Over all directions they range from 4.87 to 8.32.", "Debye temperature: 749 K, from a mean speed of 5.58 km/s, which is over the single crystal's directions and weights the slowest waves most.", "Cahill's model gives 1.51 W/(m K) at 300 K for the conductivity that its lattice would have as a glass, which is roughly the least that it could have.", "In vdW-DF-cx it is a metal, whose electrons carry and scatter heat, so Slack's estimate is left out."]}, "run_times": {"this_calculation": ["The learned potential PET-OMat, finite-difference Hessian to precondition DFT's relaxation, 7 runs (16 atoms): 11 to 13 s each on 4 vCPUs (Intel Xeon), summing to 84 s.", "VASP, vdW-DF-cx relaxation in a fixed cell for the elastic constants, 7 runs (16 atoms, 1,200 k-points, spin-polarised): from 29 min (2 steps) to 2.4 h (3 steps) on 32 vCPUs, summing to 10 h.", "Together these used 335 vCPU-hours."]}}